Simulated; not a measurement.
{"formula": "LaPtIn5", "space_group": "P4/mmm", "property": "Bader charges", "method": {"name": "r²SCAN, with Bader's analysis of the density", "program": "our DFT code", "known_error": "In our tests on over 100 crystals, our DFT code's and VASP's mean charges of an element differed by 0.01 e in the median, and by about 0.3 e at most, in perchlorates, where our DFT code's match a calculation with all the electrons."}, "notes": ["Sites are numbered by element in the order of the structure's list, and are given only where an element's atoms differ by 0.05 e or more.", "A Bader charge is not an oxidation state: in a salt it's usually smaller, and in an alloy it also counts how the atoms share the space.", "Our own script averages the atoms' charges, and gives any maximum of the density on a bond between two like atoms of a non-metal or metalloid to those atoms.", "Electrons between the atoms, as in an electride, count as an atom's unless the density has a maximum there.", "The values leave out spin–orbit coupling."], "values": {"mean_charges_e": {"La": 1.26, "Pt": -1.34, "In": 0.02}, "charges_of_unlike_sites_e": {"In1": -0.38, "In2": 0.12}, "mean_basin_volumes_Å3": {"La": 22.9, "Pt": 25.6, "In": 24.8}}, "structure": {"cell": {"a": 4.759, "c": 7.618}, "sites": [["La", "1a", 0, 0, 0], ["Pt", "1b", 0, 0, 0.5], ["In", "1c", 0.5, 0.5, 0], ["In", "4i", 0, 0.5, 0.3034]], "relaxed_in": "r²SCAN", "starting_structure": "a calculated one from the Alexandria database"}, "ground_state": {"method": "r²SCAN", "program": "our DFT code", "energy_above_hull_meV_per_atom": 0, "magnetic_order": "none"}, "run_times": {"this_property": ["Our DFT code, r²SCAN single point with Bader charges (7 atoms, 512 k-points): 20 s on 4 vCPUs (AMD EPYC)."]}}